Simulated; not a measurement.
{"formula": "Au6In2Si", "space_group": "R-3m", "property": "Bader charges", "method": {"name": "r²SCAN, with Bader's analysis of the density", "program": "our DFT code", "known_error": "In our tests on over 100 crystals, our DFT code's and VASP's mean charges of an element differed by 0.01 e in the median, and by about 0.3 e at most, in perchlorates, where our DFT code's match a calculation with all the electrons."}, "notes": ["A Bader charge is not an oxidation state: in a salt it's usually smaller, and in an alloy it also counts how the atoms share the space.", "Our own script averages the atoms' charges, and gives any maximum of the density on a bond between two like atoms of a non-metal or metalloid to those atoms.", "Electrons between the atoms, as in an electride, count as an atom's unless the density has a maximum there.", "The values leave out spin–orbit coupling."], "structure": {"cell": {"a": 6.888, "c": 12.751}, "sites": [["Au", "18h", 0.141, 0.859, 0.5915], ["In", "6c", 0, 0, 0.2234], ["Si", "3a", 0, 0, 0]], "relaxed_in": "r²SCAN", "starting_structure": "a calculated one from the Alexandria database"}, "values": {"mean_charges_e": {"Au": -0.43, "In": 0.79, "Si": 1.01}, "mean_basin_volumes_Å3": {"Au": 21.1, "In": 18.6, "Si": 10.6}}, "ground_state": {"method": "r²SCAN", "program": "our DFT code", "energy_above_hull_meV_per_atom": 50, "magnetic_order": "none"}, "run_times": {"this_property": ["Our DFT code, r²SCAN single point with Bader charges (9 atoms, 676 k-points): 23 s on 4 vCPUs (AMD EPYC)."]}}